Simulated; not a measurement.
{"formula": "SmGaSb2", "space_group": "C222_1", "property": "Bader charges", "method": {"name": "r²SCAN+rVV10, with Bader's analysis of the density", "program": "our DFT code", "known_error": "In our tests on ten compounds of lanthanides with 4f in the core, our DFT code's charge on the lanthanide was 0.03 to 0.08 e higher than VASP's, and no other element's differed by more."}, "notes": ["Sites are numbered by element in the order of the structure's list, and are given only where an element's atoms differ by 0.05 e or more.", "A Bader charge is not an oxidation state: in a salt it's usually smaller, and in an alloy it also counts how the atoms share the space.", "Our own script averages the atoms' charges, and gives any maximum of the density on a bond between two like atoms of a non-metal or metalloid to those atoms.", "Electrons between the atoms, as in an electride, count as an atom's unless the density has a maximum there.", "The values leave out spin–orbit coupling.", "The remaining notes are on the crystal's structure and ground state.", "Sm is calculated as trivalent, with its 4f electrons held in the core, so their moment and levels are left out. Its PAW file is pslibrary's, regenerated with an added f projector that was set by agreement with VASP.", "The ground state's values with spin–orbit coupling are our DFT code's without it, plus the changes that VASP finds in r²SCAN, since our DFT code can't add it with our PAW files that hold 4f electrons in the core."], "structure": {"cell": {"a": 4.28, "b": 22.235, "c": 4.34}, "sites": [["Sm", "4b", 0, 0.1373, 0.25], ["Ga", "4a", 0.1522, 0, 0], ["Sb", "4b", 0, 0.4094, 0.25], ["Sb", "4b", 0, 0.7505, 0.25]], "relaxed_in": "r²SCAN+rVV10", "starting_structure": "a measured one from the Crystallography Open Database"}, "values": {"mean_charges_e": {"Sm": 1.53, "Ga": 0.04, "Sb": -0.78}, "charges_of_unlike_sites_e": {"Sb1": -1.0, "Sb2": -0.56}, "mean_basin_volumes_Å3": {"Sm": 19.7, "Ga": 19.3, "Sb": 32.1}}, "ground_state": {"method": "r²SCAN+rVV10", "program": "our DFT code", "energy_above_hull_meV_per_atom": 55, "magnetic_order_without_4f_moments": "none"}, "run_times": {"this_property": ["Our DFT code, r²SCAN+rVV10 single point with Bader charges (8 atoms, 480 k-points): 24 s on 16 vCPUs (AMD EPYC)."]}}